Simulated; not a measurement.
{"step": "AlH2(CH3CH(CH3)O)* → AlH2* + CH3CH(CH3)O*", "face": "Al₃Ti(110)", "about": "Part of a network of reactions for the thermal atomic layer deposition of Al3Ti on itself. The slab was cut from the crystal at rev-vdW-DF2's lattice (a = 3.833, c = 8.610 Å), and is 8.1 Å thick, with its lowest 57% of atoms held and Al outermost. In rev-vdW-DF2 it had the lowest surface energy of 23 endings of 9 low-index faces that aren't polar, each in its smallest cell, at chemical potentials midway between those of the film's equilibria with its two neighbouring solids. In rev-vdW-DF2's tests of this slab with Cl, CO and an adatom, a finer k-mesh than the energies' moved an energy of adsorption by up to 0.03 eV (1.9%), a wider cell (where the site was the same) by 0.007 eV (0.5%), and more held layers by 0.07 eV (4.5%), where the percentages are of those energies' mean size.", "method": "Plane-wave PAW DFT in our DFT code. rev-vdW-DF2 made the structures and vibrations, from starts that learned potentials proposed, and r²SCAN+rVV10, optB88-vdW and RPBE are single points on those structures. optB88-vdW is close kin to rev-vdW-DF2, so their agreement shows little, and RPBE has no dispersion, so it binds large fragments too weakly. A star marks what is adsorbed. Each fragment is alone in its cell on a clean face, where a film that grows is crowded and rough. Energies are electronic, with no zero-point energy unless they say so. The slab is Al66Ti18, with its lowest 48 atoms held, in a cell of 1.40 nm² by 25 Å, with a dipole correction. Its k-mesh is 2×2 shifted for structures and 3×3 shifted for energies, which are extrapolated from a Gaussian smearing of 0.2 eV. Each energy had a search for lower electronic states. rev-vdW-DF2's also tested for a magnet, and the other methods have spin only where it found one. Wavenumbers are with the slab held still, so by the reduced mass the stretch of a bond to one of its atoms is too low, by up to about half where that atom is much the lighter. Reactants and products are each at their lowest found, and apart, from runs that aren't among those timed here. Free molecules and solids were relaxed in rev-vdW-DF2 too, in cells and meshes of their own, and each method has one cutoff for them and the slab. Atoms count as bonded within 1.22 times the sum of their covalent radii plus 0.1 Å, and hollows of different stacking aren't told apart.", "search": "The learned potential PET-MAD began 18 scans and 40 guesses with the bonds half made, and refined the lowest, which it also tried at 24 other places. Another learned potential climbed from 32 copies of the lowest tops. DFT tried 3 of the lowest paths, and a lower one may exist. Moves between sites and conformers are taken to be faster than the step. One calculator jumped between all these structures, which is the likely cause of any warning on its trajectory's energy.", "known_errors": ["Against 15 barriers of small molecules on Ru, Rh, Ir and NiAl, derived from measurements (three are those of functionals that match molecular beams, one of them RPBE), the mean absolute error was 0.41 eV (46% of the mean size) in rev-vdW-DF2, 0.50 (55%) in r²SCAN+rVV10, 0.35 (39%) in optB88-vdW and 0.16 (18%) in RPBE. On average rev-vdW-DF2 put the 7 from the gas 0.56 eV (77%) too low, the 5 splittings on the surface 0.29 eV (31%) too low and the 3 recombinations 0.28 eV (22%) too high. In rev-vdW-DF2, 29 differences between them of over 0.2 eV (0.87 on average) were 58% off, and 86% had the right sign. So rev-vdW-DF2 missed our pass mark (0.2 eV and 25%, with differences under 50% off and 85% right in sign). RPBE met it. Trends between faces are barely tested. No measured case had a halogen, a precursor or a large ligand, or was on Mo or a silicide.", "In all 26 whole reactions that were checked against tabulated enthalpies (of metal halides, carbonyls and RuO₄), all four methods put the way from the gaseous precursor to the film too far uphill, by a mean 1.6 to 1.9 eV a molecule (47% to 57% of the mean size). Their spread doesn't show this error, and how it's shared among the steps is unknown.", "A random 162 steps were searched again on PET-MAD alone, about three times as hard and from another seed. In rev-vdW-DF2 its top was over 0.1 eV lower (about 14% of a typical barrier) in 24, and that much higher in 11. Only 10 of the lower ones were converged saddles that lead to the products, and those were at most 0.5 eV lower.", "As a test of the program alone, VASP made r²SCAN+rVV10 single points on the same structures for 1099 steps of smaller fragments without spin. Its barriers differed from our DFT code's by a mean 0.004 eV (0.6% of their mean size), and by at most 0.03."], "outcome": "The top is a saddle that was converged on DFT's forces, with a negative curvature along its mode. DFT relaxations from its two sides gave the structures before and after it. Those could stop at 0.05 eV/Å, so either may be a shelf and no true minimum.", "top_above_the_reactants_eV": {"rev-vdW-DF2": 0.45, "r²SCAN+rVV10": 0.52, "optB88-vdW": 0.47, "RPBE": 0.53, "range": "0.08 eV, 16% of their mean size (0.07 eV without RPBE)"}, "top_above_the_free_molecule_eV": {"rev-vdW-DF2": -1.94, "r²SCAN+rVV10": -2.14, "optB88-vdW": -1.91, "RPBE": -1.04, "range": "1.10 eV, 63% of their mean size (0.23 eV without RPBE)", "signs": "agree"}, "reaction_energy_eV": {"rev-vdW-DF2": 0.41, "r²SCAN+rVV10": 0.43, "optB88-vdW": 0.43, "RPBE": 0.42, "range": "0.02 eV, 5% of their mean size (0.02 eV without RPBE)", "signs": "agree"}, "rates": {"about": "By transition-state theory, at kT/h over the highest in free energy of the top and the two sides, with no tunnelling, diffusion or count of equivalent paths. Where two fragments meet, a constant is per site, and is to be multiplied by both coverages. The adsorbate's atoms vibrate harmonically on a rigid slab, with imaginary modes and those under 50 cm⁻¹ raised to that, which understates the entropy of what is loosely bound.", "°C": [200, 300, 400], "forward": {"rev-vdW-DF2_zero_point_change_to_the_top_eV": -0.04, "rev-vdW-DF2_prefactor_over_the_top_at_300_°C_per_s": "2.7e+12", "log10_rate_constant_per_s": {"rev-vdW-DF2": [8.1, 8.9, 9.4], "r²SCAN+rVV10": [7.3, 8.3, 8.9], "optB88-vdW": [7.8, 8.6, 9.2], "RPBE": [7.2, 8.1, 8.8], "range": [0.9, 0.8, 0.6], "range_without_RPBE": [0.8, 0.6, 0.5]}}, "backward": {"rev-vdW-DF2_zero_point_change_to_the_top_eV": -0.01, "rev-vdW-DF2_prefactor_over_the_top_at_300_°C_per_s": "1.9e+12", "log10_rate_constant_per_s": {"rev-vdW-DF2": [12.0, 12.0, 12.1], "r²SCAN+rVV10": [11.5, 11.6, 11.7], "optB88-vdW": [11.9, 12.0, 12.0], "RPBE": [11.1, 11.4, 11.5], "range": [0.9, 0.6, 0.6], "range_without_RPBE": [0.5, 0.4, 0.4]}}, "from_the_gas": {"about": "Of an ideal gas that is trapped at every collision, and then either leaves or takes this step, on 15 sites a nm².", "collisions_per_site_and_s_at_10_Pa": [8600.0, 7800.0, 7200.0], "log10_chance_per_collision": {"rev-vdW-DF2": [0.0, 0.0, 0.0], "r²SCAN+rVV10": [0.0, 0.0, 0.0], "optB88-vdW": [0.0, 0.0, 0.0], "RPBE": [0.0, 0.0, 0.0], "range": [0.0, 0.0, 0.0], "range_without_RPBE": [0.0, 0.0, 0.0]}}}, "in_rev-vdW-DF2": {"apart": {"AlH2(CH3CH(CH3)O)*": "Al to 4 Al and 1 Ti; O to 1 Al; H to 1 Al", "AlH2*": "Al to 3 Al and 1 Ti; H to 1 Al", "CH3CH(CH3)O*": "O to 2 Al"}, "along_the_path": {"before": {"eV_against_the_top_on_the_structures_mesh": -0.44, "parting_Al1–O12_Å": 1.88, "bonded": "Al to 4 Al and 1 Ti; O to 1 Al; H to 1 Al"}, "top": {"eV_against_the_top_on_the_structures_mesh": 0.0, "parting_Al1–O12_Å": 2.28, "bonded": "Al to 4 Al and 1 Ti; O to 2 Al; H to 1 Al"}, "after": {"eV_against_the_top_on_the_structures_mesh": -0.06, "parting_Al1–O12_Å": 2.81, "bonded": "Al to 4 Al and 1 Ti; O to 2 Al; H to 1 Al"}}, "at_the_top": {"bonds_to_the_slab_Å": {"Al1–Ti(s)": [2.66], "Al1–Al(s)": [2.71, 2.83, 2.96, 2.97], "O12–Al(s)": [1.96, 2.04], "H14–Al(s)": [1.75]}, "own_bonds_Å": {"C2–C6": 1.52, "C6–C8": 1.52, "Al1–O12": 2.28, "C6–O12": 1.49, "Al1–H13": 1.6, "Al1–H14": 1.86}, "bader_charge_e": -1.38, "bader_charges_e": {"Al1": 1.17, "C2": 0.01, "C6": 0.4, "C8": 0.02, "O12": -1.48}, "work_function_eV": {"clean": 4.3, "with_it": 4.03}, "d_band_centre_of_the_bonded_atoms_when_clean_eV": 1.23, "largest_move_of_a_slab_atom_Å": 0.16, "wavenumbers_cm-1": "26i 56 60 126 149 180 186 205 230 250 277 379 393 468 479 503 613 741 878 907 921 959 1073 1131 1157 1281 1302 1324 1354 1368 1429 1430 1443 1452 1804 2897 2934 2937 3002 3004 3013 3019", "structure_Å": "Al1 0.00 0.00 1.31; C2 1.19 -3.22 3.35; H3 1.96 -3.60 2.66; H4 1.14 -3.90 4.22; H5 1.48 -2.22 3.70; C6 -0.17 -3.17 2.67; H7 -0.44 -4.16 2.27; C8 -1.28 -2.66 3.58; H9 -1.40 -3.34 4.44; H10 -2.24 -2.61 3.05; H11 -1.03 -1.66 3.96; O12 -0.09 -2.27 1.49; H13 0.74 0.15 2.73; H14 -1.33 1.24 1.73; Ti(s) 0.01 -0.13 -1.35; Al(s) -1.40 -2.28 0.03; Al(s) 1.37 2.06 -0.07; Al(s) 1.34 -2.31 0.04; Al(s) -1.42 2.01 0.16"}}, "notes": ["No barrier was sought between the gas and its adsorbed state."], "run_times": ["a search for a fragment's poses with the learned potential PET-MAD (98 atoms): 632 s on 16 vCPUs (AMD EPYC).", "a search for a step's saddles with the learned potential PET-MAD (98 atoms): 414 s on 16 vCPUs (AMD EPYC).", "rev-vdW-DF2 search for a saddle and its ends in our DFT code, with the learned potential PET-MAD choosing the steps (98 atoms): 545 s on 16 vCPUs (AMD EPYC).", "rev-vdW-DF2 relaxation of a slab in our DFT code (84 atoms): 22 s on 16 vCPUs (AMD EPYC).", "rev-vdW-DF2 single point on a slab in our DFT code, with a search for lower electronic states, 3 runs (84 to 98 atoms): 16 to 1,038 s each on 16 vCPUs (AMD EPYC, Intel Xeon).", "r²SCAN+rVV10 single point on a slab in our DFT code, with a search for lower electronic states, 2 runs (84 to 98 atoms): 87 to 110 s each on 16 vCPUs (AMD EPYC).", "optB88-vdW single point on a slab in our DFT code, with a search for lower electronic states, 2 runs (84 to 98 atoms): 23 to 122 s each on 16 vCPUs (AMD EPYC, Intel Xeon).", "RPBE single point on a slab in our DFT code, with a search for lower electronic states, 2 runs (84 to 98 atoms): 21 to 51 s each on 16 vCPUs (AMD EPYC).", "searches for saddles and their ends with a learned potential, and not DFT (98 atoms): 18 s on one shared H100.", "rev-vdW-DF2 force constants of an adsorbate by finite differences in our DFT code, 3 runs (98 atoms): 415 to 465 s each on 16 vCPUs (AMD EPYC, Intel Xeon)."]}